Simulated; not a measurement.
{"formula": "NiSbS", "space_group": "P2_13", "property": "surface energy and work function", "of": {"face": "(2 1 0)", "termination": "2 S, with Ni at 0.39 Å beneath it as cut"}, "method": {"name": "r²SCAN on a slab", "program": "dft", "known_error": "In our r²SCAN tests, work functions were 0.2 eV too low on average and up to 0.7 (37 faces of 16 crystals), and five elements' mean surface energies within 21% of measurement; compounds' are untested."}, "notes": ["The slab has no spin, so any moment that Ni would take up at the face is left out.", "The surface stress is rough: in our test on one face of a metal, it went from 0.8 to 1.9 N/m with the mesh and the thickness.", "The cut breaks 7.6 Ni–Sb (2.55 Å), 5.1 Ni–S (2.38 Å) and 2.5 Sb–S (2.53 Å) bonds per nm², for the two new faces together.", "The slab is bare and stoichiometric. A learned potential (PET-OMat) chose its cut and starting positions, from which r²SCAN relaxed it. A reconstruction may have been missed, and no other thickness was tried.", "The values leave out spin–orbit coupling."], "structure": {"cell": {"a": 5.933}, "sites": [["Ni", "4a", 0.2669, 0.2669, 0.2669], ["Sb", "4a", 0.6227, 0.6227, 0.6227], ["S", "4a", 0.869, 0.869, 0.869]], "relaxed_in": "r²SCAN", "starting_structure": "a measured one from the Crystallography Open Database", "slab": {"atoms": 48, "thickness_A": 10.6, "surface_cell": {"a": 5.93, "b": 13.27, "gamma": 90.0}}}, "values": {"surface_energy_J_per_m2": 0.69, "work_function_eV": 4.89, "tensile_surface_stress_averaged_over_directions_N_per_m": 0.8, "outer_atoms_move_out_from_slab_middle_A": {"S": {"least": -0.39, "greatest": -0.17}}}, "ground_state": {"method": "r²SCAN", "program": "dft", "energy_above_hull_meV_per_atom": 0, "magnetic_order": "none"}, "notes_on_the_results": {"notes": ["Another cut of this face gives 0.75 J/m²."]}, "run_times": {"this_property": ["The learned potential PET-OMat, first guess at the structure, which DFT may not use (12 atoms): 12 s on 4 vCPUs (AMD EPYC).", "The learned potential PET-OMat, screening and relaxations of candidate slabs, 3 runs (at most 112 atoms): from 75 s (1 face) to 4.5 min (7 faces) on 16 vCPUs (AMD EPYC), summing to 7.2 min.", "r²SCAN relaxation in a fixed cell, 4 runs (cell with vacuum): from 38 s (24 atoms, 49 k-points, 5 steps) to 99 s (48 atoms, 21 k-points, 6 steps) on 16 vCPUs (AMD EPYC), summing to 4.8 min.", "r²SCAN single point, 7 runs: from 27 s (12 atoms, 1,100 k-points) to 87 s (48 atoms, 50 k-points, cell with vacuum) on 16 vCPUs (AMD EPYC), summing to 6.6 min.", "Together these used 5.0 vCPU-hours.", "These runs were for 4 cuts of its faces together."]}}